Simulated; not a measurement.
{"property": "adsorption energy", "adsorbate": "HNEt2", "adsorbate_name": "diethylamine", "adsorbate_formula": "C4H11N", "surface": "Ru(0001), with a full layer of H in fcc hollows", "series": ["Adsorption of the secondary amines on Ru(0001), with a full layer of H in fcc hollows, changing the alkyl groups", "Adsorption of HNEt2 on Ru(0001), changing how the surface is ended"], "definition": "The energy of the slab with one adsorbate, less those of the relaxed clean slab and the free adsorbate, so that a negative one means binding. It has no zero-point, thermal or spin–orbit term.", "method": "Plane-wave PAW DFT, with a dipole correction and Gaussian smearing of 0.2 eV, extrapolated to none. r²SCAN+rVV10 relaxed the slabs at a cutoff of 570 eV with a shifted 2×2 mesh, and their energies are single points with a shifted 3×3 mesh. rev-vdW-DF2 and vdW-DF2 each relaxed the lowest structure and its references again, with no search of its own (so a looser form may be lower in it) and with the slab scaled to its own lattice, at 510 eV (570 for vdW-DF2). The free adsorbate is in a box, at Γ with 0.01 eV of smearing, relaxed from a conformer that the learned potential OrbMol chose. The DFT code's cutoffs are the middle of a smooth edge, and its single points have its search for lower electronic states. The slab's runs have no spin.", "slab": "The slab was cut from the bulk crystal, with 4 atomic layers. The lowest 2 are held at the bulk's places. Its cell has 64 Ru and 16 H, and one adsorbate on one side, which is 0.99 per nm².", "search": "The learned potential PET-MAD with D3 and another learned potential proposed poses from 240 starts and 48 further moves. DFT took a few steps in 10 trials, and went on to relax 4. The search was for the whole molecule, and didn't look for its reactions, whose products may lie much lower. Starts were put in contact, so a barrier may lie between the gas and a structure here.", "known_errors": "This sort of face wasn't checked against measurements. On others r²SCAN+rVV10 mostly bound small adsorbates too strongly, with mean errors of 23% for atoms, radicals and CO on bare metals, 31% for other molecules there and 41% on bare conducting compounds. Against the RPA on its own structures, on Cu, Ru, Mo and TiN, r²SCAN+rVV10 bound molecules more strongly by 0.42 eV on average (44%, in 38 cases), and atoms and radicals by 0.45 eV (12%, in 17). rev-vdW-DF2 did so by 21% and 13%. In 70 random cases, two searches that were at least as thorough as this one differed by over 0.05 eV in five (by up to 1.2 eV, or about 50%), and in a sixth only one of them found a minimum with the molecule whole. So a lower structure is missed in a few per cent or more. In 25 cases, 1.3 to 2 times the area moved the energy by 0.02 eV on average (1%), and 0.19 at most. On ten metallic faces two more held layers moved CO's and O's energies by 0.06 eV on average (2%), and by 0.13 at most.", "adsorption_energy_eV": {"r²SCAN+rVV10": -0.64, "rev-vdW-DF2": -0.54, "vdW-DF2": -0.44}, "agreement": "The 3 functionals agree on the sign. They span 0.20 eV, or 31% of r²SCAN+rVV10's value.", "log10_of_the_desorption_rate_per_s": {"about": "Only an estimate, which takes the binding energy for the barrier. Its prefactor of 1e16 per second is assumed, and could be off by two or three powers of ten. Each 0.1 eV of error in the energy is about another, and r²SCAN+rVV10 mostly binds too strongly, so the true rate is probably higher, and may lie outside the range. A reaction may come first.", "150 °C": {"r²SCAN+rVV10": 8, "range_over_the_functionals": [8, 11]}, "300 °C": {"r²SCAN+rVV10": 10, "range_over_the_functionals": [10, 12]}}, "in_r²SCAN+rVV10": {"geometry": {"about": "A bond here is a distance within 0.4 Å of the sum of two covalent radii, or 0.3 Å with H, and a partial one within about 0.7 Å.", "binding": "Its N is near enough to the surface's Ru for a long or partial bond.", "bonds_to_the_surface": {"adsorbate N (which had bonds to 2 C and 1 H) to surface Ru (which had 3 H among its neighbours)": {"ang": [2.73], "bond_index_ICOBI": [0.14]}}, "height_of_its_lowest_N_over_the_outermost_Ru_ang": 2.81, "its_most_changed_bonds_free_and_adsorbed_ang": {"C–N": [[1.455, 1.473], [1.455, 1.466]], "C–H": [[1.105, 1.093], [1.105, 1.094], [1.095, 1.098], [1.09, 1.093]]}, "angles_free_and_adsorbed_deg": {"at its bonded N": [[109.0, 109.0, 113.2], [108.4, 108.9, 114.9]]}, "largest_move_in_the_slab_but_for_H_ang": {"Ru": 0.09}, "shortest_distance_to_its_periodic_images_ang": 6.39}, "parts_of_the_energy_eV": {"straining_the_slab": 0.11, "straining_the_adsorbate": 0.12, "between_its_periodic_images_without_the_slab": 0.0, "joining_the_two_in_those_shapes": -0.87}, "rVV10's_term_within_the_whole_eV": -0.47, "bader_charges_e": {"net_on_the_adsorbate's_atoms": 0.13, "at_its_closest_bonds_before_and_after": {"adsorbate N (which had bonds to 2 C and 1 H)": [-1.04, -1.03], "surface Ru (which had 3 H among its neighbours)": [0.21, 0.28]}}, "dipole_of_the_free_adsorbate_debye": 0.85, "work_function_clean_and_covered_eV": [5.08, 4.08], "d_band_centre_of_the_clean_site_from_the_fermi_level_eV": {"Ru": -1.82}, "other_relaxed_structures": [{"binding": "No atom of it is within bonding distance of the surface, and it has no ordinary hydrogen bond.", "energy_from_the_same_zero_eV": -0.62}, {"binding": "Its N is near enough to the surface's Ru for a long or partial bond.", "closest_bonds": ["adsorbate N (which had bonds to 2 C and 1 H) to surface Ru (which had 3 H among its neighbours), 2.68 Å"], "energy_from_the_same_zero_eV": -0.61}], "structure": {"about": "In Å, from the slab's nearest atom, with z along the outward normal.", "cell_ang": [[10.788, 0.0, 0.0], [-5.394, 9.343, 0.0], [0.0, 0.0, 28.0]], "adsorbate": ["C 0.56 -0.35 3.90", "C 0.89 -0.76 2.47", "N -0.13 -1.60 1.83", "C -0.43 -2.86 2.53", "C 0.80 -3.69 2.84", "H -0.40 0.17 3.95", "H 0.51 -1.21 4.58", "H 1.33 0.33 4.28", "H 1.00 0.13 1.86", "H 1.84 -1.29 2.43", "H -0.99 -1.06 1.74", "H -1.11 -3.42 1.89", "H -0.98 -2.65 3.47", "H 0.49 -4.67 3.20", "H 1.40 -3.84 1.94", "H 1.43 -3.23 3.60"], "nearest_atoms_of_the_slab": ["H 0.00 0.00 0.00", "H -1.45 -2.51 0.01", "H 1.45 -2.50 0.03", "H 2.70 -0.13 0.05", "H 2.72 -4.80 0.05", "H 0.00 -4.78 0.05", "H -2.67 -0.13 0.06", "Ru 0.01 -1.68 -0.90", "H 1.36 2.22 0.05", "H -2.69 -4.80 0.05", "Ru 1.36 0.67 -0.99", "Ru 1.36 -4.02 -0.99", "Ru -1.34 -4.02 -0.99", "Ru -1.35 0.67 -0.98", "Ru -2.70 -1.68 -0.98", "H 4.06 -2.46 0.05", "Ru 2.71 -1.68 -0.98", "H -4.04 -2.45 0.05", "H -1.34 2.22 0.05", "H 1.35 -7.13 0.05"]}}, "as_the_other_functionals_relaxed_it": {"rev-vdW-DF2": {"lattice_longer_by_percent": 0.5, "distance_from_its_N_to_Ru_ang": 2.81}, "vdW-DF2": {"lattice_longer_by_percent": 3.6, "binding": "No atom of it is within bonding distance of the surface, and it has no ordinary hydrogen bond.", "distance_from_its_N_to_Ru_ang": 3.14}}, "orbital_levels_from_the_vacuum_eV": {"about": "An empty level within 1.2 eV of the vacuum is left out.", "r²SCAN+rVV10": {"free_adsorbate": {"highest_filled": -5.28}}}, "runs_below": "They are those on the slab with its adsorbate, and any that ran out of memory. The references' had like inputs, and are left out with their warnings. The first steps were stopped after six on purpose, which the DFT code can call a failure.", "run_times": ["relaxations with a learned potential, and not DFT (96 atoms): 41 s on one shared H100.", "search for poses with the learned potential PET-MAD-S 1.6.0 and D3 (96 atoms): 1,073 s on 16 vCPUs (AMD EPYC).", "r²SCAN+rVV10 first steps from several poses in the DFT code, 3 runs (96 atoms): 673 to 913 s each on 8 vCPUs (AMD EPYC, Intel Xeon).", "r²SCAN+rVV10 relaxation, 3 runs (96 atoms): 117 to 234 s each on 8 vCPUs (Intel Xeon).", "r²SCAN+rVV10 single point, 4 runs (96 atoms): 381 to 839 s each on 8 vCPUs (AMD EPYC, Intel Xeon).", "rev-vdW-DF2 relaxation (96 atoms): 673 s on 8 vCPUs (Intel Xeon).", "rev-vdW-DF2 single point (96 atoms): 384 s on 8 vCPUs (Intel Xeon).", "vdW-DF2 relaxation (96 atoms): 597 s on 8 vCPUs (AMD EPYC).", "vdW-DF2 single point (96 atoms): 153 s on 8 vCPUs (AMD EPYC)."]}